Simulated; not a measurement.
{"formula": "Fe3B", "space_group": "Pnma", "property": "orbital make-up of the electronic states", "method": {"name": "r²SCAN, with Löwdin's projections of the states", "program": "our DFT code", "known_error": "In our tests on 61 crystals, our DFT code and VASP agreed within 0.05 eV on a centre and 1 point on a share nine times in ten, but another choice of orbitals often changes a share by 10 to 60% of itself, and typically moves a centre by 0.1 eV, or by 0.3 for an early metal's d and 0.7 for a metal's p."}, "notes": ["Our DFT code projects the states on free atoms' orbitals, made orthogonal by Löwdin's method, and our own script averages over energy, so counts and shares are approximate.", "A shell's centre is the mean energy of the middle 80% of its filled states, over all its element's atoms, and its marks are the means around their 10% and 90% points. Its count includes its share of the bonds, so a formally empty shell has one too.", "Energies are from the Fermi level, and states are counted down to −12 eV, or −17 for B 2p. A shell may have gaps between its marks, so its centre is a mean and needn't be a level. Weight in a distant band can pull a mark far out, and the centre too.", "Densities of states are of both spins, and are converged to about 5%, except beside narrow peaks and in dips. Those at the Fermi level are averaged over about 0.1 eV, so beside a steep edge they take in its tail.", "The rest of the states lies in shells that aren't named, such as most elements' outer s, or in no orbital, as between the atoms. Most metals' empty p shells aren't projected on, so their neighbours' counts and shares take in part of that weight.", "The remaining notes are on the crystal's structure and ground state.", "A crystal with this formula and space group has been made, but this one began from another, predicted structure, and needn't have the same arrangement of atoms.", "r²SCAN puts the magnetic metals Cr, Fe and Co too low in energy beside many of their compounds, so one that has been made can seem unstable, most of all where that element is among its competing phases.", "r²SCAN can give a metal moments that are too large, or that the real one lacks, and can choose the wrong order."], "values": {"filled_shells": {"Fe 3d": {"electrons_per_atom": 6.7, "centre_eV": -2.86, "lower_mark_eV": -5.2, "upper_mark_eV": -1.0}, "B 2p": {"electrons_per_atom": 2.8, "centre_eV": -4.53, "lower_mark_eV": -6.9, "upper_mark_eV": -1.7}}, "states_at_the_fermi_level_per_eV_per_atom": 0.43, "mean_states_per_eV_per_atom_in_ranges_from_the_fermi_level": {"−1.5 to 0 eV": 0.72, "−0.3 to 0 eV": 0.43, "0 to 0.3 eV": 0.51, "0 to 1.5 eV": 0.64}, "shares_at_the_fermi_level_percent": {"Fe 3d": 80, "B 2p": 9, "the rest": 11}, "states_at_the_fermi_level_per_eV_per_atom_of_its_element": {"Fe 3d": 0.46, "B 2p": 0.15}}, "structure": {"cell": {"a": 8.183, "b": 2.878, "c": 6.785}, "sites": [["Fe", "4c", 0.0734, 0.25, 0.1344], ["Fe", "4c", 0.1587, 0.25, 0.7328], ["Fe", "4c", 0.3847, 0.25, 0.9518], ["B", "4c", 0.3072, 0.25, 0.4552]], "relaxed_in": "r²SCAN", "starting_structure": "a calculated one from the Open Quantum Materials Database"}, "ground_state": {"method": "r²SCAN", "program": "our DFT code", "energy_above_hull_meV_per_atom": 80, "magnetic_order": "ferromagnetic"}, "notes_on_the_results": {"notes": ["Within 1.5 eV of the Fermi level the density of states, per eV and atom and averaged over about 0.1 eV, is highest (1.41) at −1.40 eV. Within 1.5 eV of the Fermi level it is lowest (0.41) at −0.30 eV.", "The remaining notes are on the crystal's structure and ground state.", "Another structure of this formula, one from the Materials Project in space group Pnma too but with its atoms arranged differently, lies 58 meV per atom below the crystal."]}, "run_times": {"this_property": ["Our DFT code, r²SCAN single point with density of states (16 atoms, 360 k-points, 1,840-point k-mesh for the density of states, spin-polarised): 56 s on 16 vCPUs (AMD EPYC)."]}}